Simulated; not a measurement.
{"formula": "TaON", "space_group": "I4_1md", "property": "band gap", "method": {"name": "HSE06, without phonons or spin–orbit coupling, but for the values that name the coupling", "program": "dft", "known_error": "In our tests on 25 oxides of early transition metals to which it gave 2 to 4 eV, HSE06 missed the measured gap, mostly an edge of absorption, by 0.4 eV on average, and was usually too wide."}, "notes": ["HSE06's band edges were sought on its k-mesh, at points where the ground state's bands lie at or near their edges, and where its own levels pointed to a narrower gap. So a place that symmetry doesn't fix is usually taken from those bands, and is only rough.", "The change that spin–orbit coupling makes to the gap is from HSE06 made self-consistent with it.", "Coordinates of k are in the reciprocal axes of the conventional cell."], "values": {"band_gap_eV": 2.64, "gap_type": "indirect", "valence_top_at": "zone-boundary point k = (0, 0, 1)", "conduction_bottom_at": "Γ", "least_direct_gap_eV": 3.07, "least_direct_gap_at": "near k = (0, 0, 0.63)", "band_gap_with_spin_orbit_eV": 2.64, "least_direct_gap_with_spin_orbit_eV": 3.04}, "measured": ["Measured on TaON (P21/c): band gap 2.5 eV.", "Measured on TaON (P21/c): band gap 2.5 eV (approximate value).", "Measured on TaNO (C2/m): smallest direct gap 2.59 eV (powder, optical)."], "structure": {"cell": {"a": 3.907, "c": 10.279}, "sites": [["Ta", "4a", 0, 0, 0], ["O", "4a", 0, 0, 0.2279], ["N", "4a", 0, 0, 0.8112]], "relaxed_in": "r²SCAN", "starting_structure": "a calculated one from the Alexandria database"}, "ground_state": {"method": "r²SCAN", "program": "dft", "energy_above_hull_meV_per_atom": 74, "band_gap_eV": 1.95, "band_gap_with_spin_orbit_eV": 1.94, "magnetic_order": "none"}, "notes_on_the_results": {"notes": ["The remaining notes are on the crystal's structure and ground state.", "The crystal lies 74 meV per atom above another structure of this formula, a measured one (COD 1525454) in space group P2_1/c."]}, "run_times": {"this_property": ["HSE06 single point with band energies, 2 runs (6 atoms): 11 s (147 k-points, bands at 5 k-points) and 11 s (75 k-points, bands at 2 k-points) on 16 vCPUs (AMD EPYC).", "HSE06+SOC single point with band energies (6 atoms, 75 k-points, bands at 2 k-points): 38 s on 16 vCPUs (AMD EPYC).", "Together these used 16 vCPU-minutes."]}}